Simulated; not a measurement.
{"formula": "TiMo2NiP4", "space_group": "P-3m1", "property": "relaxed structure and formation energy", "method": {"name": "r²SCAN", "program": "dft", "known_error": "On compounds other than oxides and halides in our tests, it missed measured formation enthalpies by 0.06 eV per atom and volumes by 1.6% on average. Its competing phases and elements may have used any of our builds. Put on one zero, their energies agreed within 0.13 meV per atom in nine of ten, but about one magnetic run in fifty ended in another state."}, "notes": ["A learned potential took the relaxation's first steps, and DFT finished it. No distortion of lower symmetry was looked for, except any that an order of spins or orbitals brings, so the crystal may be unstable against one.", "The hull is built from a list of measured and predicted phases of these elements, in the same method. Most of those were relaxed by a learned potential and then loosely by DFT, which in a few left the potential's cell as it was.", "In our tests the cohesive energies of 22 transition metals missed by 0.4 eV per atom on average, and a compound carries its elements' errors in proportion.", "The states at the Fermi level are averaged over about 0.1 eV.", "A label such as P1 counts that element's sites, in the structure's order.", "Our list of phases has no other structure of this formula, so none was compared."], "structure": {"cell": {"a": 3.293, "c": 12.023}, "sites": [["Ti", "1a", 0, 0, 0], ["Mo", "2c", 0, 0, 0.2668], ["Ni", "1b", 0, 0, 0.5], ["P", "2d", "1/3", "2/3", 0.1346], ["P", "2d", "1/3", "2/3", 0.3943]], "relaxed_in": "r²SCAN", "before_relaxation": {"source": "a calculated one from the Open Quantum Materials Database", "space_group": "P-3m1", "cell": {"a": 3.29, "c": 12.101}, "sites": [["Ti", "1a", 0, 0, 0], ["Mo", "2c", 0, 0, 0.266], ["Ni", "1b", 0, 0, 0.5], ["P", "2d", "1/3", "2/3", 0.1338], ["P", "2d", "1/3", "2/3", 0.3938]]}}, "values": {"formation_energy_eV_per_atom": -0.799, "energy_above_hull_meV_per_atom": 21, "cohesive_energy_eV_per_atom": 5.07, "band_gap_eV": 0.0, "states_at_fermi_level_per_eV_per_atom": 0.4, "unenhanced_sommerfeld_coefficient_mJ_per_K2_per_mol_of_atoms": 0.95, "density_g_per_cm3": 6.21, "volume_Å3_per_atom": 14.11, "magnetic_order": "none", "dimensions_of_bonding": 3, "is_polar": false, "nearest_neighbours_Å": {"Ni–P": 2.29, "Mo–P": 2.44, "Ti–P": 2.5}, "neighbours": {"Ti": "6 P at 2.50 Å, 2 Mo at 3.21 Å and 6 Ti at 3.29 Å [TiP₆ octahedron, angles 83 to 97°]", "Mo": "6 P (3 at 2.44 and 3 at 2.48 Å), 1 Ni at 2.80 Å, 1 Ti at 3.21 Å and 6 Mo at 3.29 Å [MoP₆ trigonal prism]", "Ni": "6 P at 2.29 Å and 2 Mo at 2.80 Å [NiP₆ octahedron]", "P1": "3 Mo at 2.48 Å and 3 Ti at 2.50 Å", "P2": "3 Ni at 2.29 Å and 3 Mo at 2.44 Å"}, "shortest_distances_of_other_pairs_Å": {"Ni–Ni": 3.29}, "lowest_mixture_of_other_formulas": [{"formula": "MoNiP2", "space_group": "P6_3/mmc", "share_of_atoms": 0.5, "formation_energy_eV_per_atom": -0.628, "structure_is_from": "the Materials Project"}, {"formula": "MoP", "space_group": "P-6m2", "share_of_atoms": 0.25, "formation_energy_eV_per_atom": -0.709, "structure_is_from": "the Materials Project"}, {"formula": "TiP", "space_group": "P6_3/mmc", "share_of_atoms": 0.25, "formation_energy_eV_per_atom": -1.314, "structure_is_from": "the Materials Project"}], "energy_above_that_mixture_meV_per_atom": 21}, "notes_on_the_results": {"notes": ["Through its 6 P, Ti shares faces with 2 Mo, edges with 6 Ti, and corners with 12 Mo. Through its 6 P, Mo shares faces with 1 Ti and 1 Ni, edges with 6 Mo, and corners with 6 Ti and 6 Ni. Through its 6 P, Ni shares faces with 2 Mo, edges with 6 Ni, and corners with 12 Mo.", "The formation energy is relative to ω-Ti (lower in r²SCAN than its usual form), bcc Mo, ferromagnetic fcc Ni and black P (measured enthalpies usually start from red P or else from white P, which lies higher).", "No lower state came from starting with parallel or opposed spins."]}, "run_times": {"relaxation_and_ground_state": ["The learned potential PET-OMat, first guess at the structure, which DFT may not use (8 atoms): 10 s on 4 vCPUs (AMD EPYC).", "r²SCAN single point, 8 runs (8 atoms): from 6 s (324 k-points, light settings) to 11 s (324 k-points, spin-polarised, light settings) on 4 vCPUs (AMD EPYC), summing to 71 s.", "r²SCAN single point, 3 runs (16 atoms, spin-polarised, light settings): from 6 s (216 k-points) to 19 s (288 k-points) on 16 vCPUs (AMD EPYC), summing to 38 s.", "r²SCAN relaxation (8 atoms, 363 k-points, 5 steps): 15 s on 4 vCPUs (AMD EPYC).", "r²SCAN single point with band energies (8 atoms, 576 k-points, bands at 230 k-points): 9 s on 16 vCPUs (AMD EPYC).", "Together these used 19 vCPU-minutes."]}}